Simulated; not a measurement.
{"formula": "Ta2Ru5Ge", "space_group": "Pbam", "property": "optical response and colour of a metal", "method": {"name": "r²SCAN", "program": "dft", "known_error": "In our tests on 21 metals, its reflectance near 633 nm missed the measured one by 4 percentage points in the median, but by 19 to 28 in copper, TiN and AuAl₂, and in an earlier test by 38 in VN."}, "notes": ["The spectrum is that of independent particles, without local fields or spin–orbit coupling. The free electrons' damping isn't calculated, but taken as 0.1 eV. The transitions between bands are smeared by 0.1 eV, and their lifetimes, which would smooth peaks and dips, are left out.", "A reflectance is a flat surface's at normal incidence, and the colour is that of its mirror reflection in daylight. They and ε are means over polarisations. The film is free-standing and has that mean ε, and the sunlight is AM1.5G. The sphere is far smaller than the wavelength, and a value for a range is a mean over photon energy. The dip is the lowest clear local minimum from 390 to 750 nm, and its place is only rough.", "The lowest plasmon is taken as the first energy at which ε₁ rises through zero with an ε₂ under 2, or under 5 if that zero is sharp."], "values": {"unscreened_plasma_energy_of_free_electrons_eV": 3.18, "least_unscreened_plasma_energy_over_polarisations_eV": 2.43, "polarisation_of_plasmon_and_onset": "along c", "lowest_plasmon_eV": null, "interband_onset_eV": null, "reflectance_percent": {"450 nm": 57, "550 nm": 52, "633 nm": 50, "650 nm": 50}, "permittivity_at_633_nm": {"ε1": 16, "ε2": 22}, "dip_in_reflectance": {"wavelength_nm": 630, "reflectance_percent": 50}, "interband_ε2": {"0.5 eV": 50, "0.75 eV": 49, "1 eV": 30, "1.25 eV": 30, "1.5 eV": 27, "2 eV": 22, "3 eV": 34, "5 eV": 15}, "colour_CIELAB": {"L*": 78, "a*": 0, "b*": -4, "C*": 4}, "sunlight_absorbed_by_an_opaque_piece_percent": 44, "daylight_through_a_10_nm_film_percent": 16, "width_of_hyperbolic_range_eV": 0.0, "absorption_of_a_small_sphere_in_water_um2_per_um3": {"400 to 700 nm": 6.2, "700 to 1350 nm": 3.8}, "mean_interband_ε2_from_800_to_2500_nm": 37}, "structure": {"cell": {"a": 5.392, "b": 10.498, "c": 4.103}, "sites": [["Ta", "4g", 0.1658, 0.14, 0], ["Ru", "2b", 0, 0, 0.5], ["Ru", "4g", 0.1805, 0.3911, 0], ["Ru", "4h", 0.0922, 0.7443, 0.5], ["Ge", "2d", 0, 0.5, 0.5]], "relaxed_in": "r²SCAN", "starting_structure": "a calculated one from the Alexandria database"}, "ground_state": {"method": "r²SCAN", "program": "dft", "energy_above_hull_meV_per_atom": 0, "magnetic_order": "none"}, "notes_on_the_results": {"notes": ["The free electrons' plasma energy is 3.18 eV (3.2 along a, 2.4 along b and 3.7 along c). The plasmon is given for light polarised along c, where the crystal conducts best. That polarisation's ε₁ first rises through zero at 0.56 eV, but with an ε₂ of 37 that is too damped to count as a plasmon. That polarisation has no plasmon up to 24 eV.", "Up to 8 eV, the mean ε₂ of the transitions between bands has a local peak of 34 at 3.0 eV. For light polarised along c, the ε₂ of the transitions between bands is already over 1 at 0.3 eV, the lowest energy that is looked at, so no onset is given.", "The absorption of a small sphere of it in water has no strong, clear peak between 0.5 and 5 eV, but rises to 34 μm² per μm³ by 5 eV. The sphere's plasmon needs ε₁ near −3.5 and a small ε₂.", "From 0.31 eV to 0.99 eV, ε₁ is negative for one polarisation and positive for another, and that is the widest of several such stretches. But to count as hyperbolic it has to be larger in size than ε₂ in both, and no such range is 0.05 eV wide. Within that stretch it comes nearest at 0.45 eV, where ε is −17 + 80i along a, 29 + 57i along b and −23 + 44i along c."]}, "run_times": {"this_property": ["r²SCAN single point with independent-particle optics (16 atoms, 252 k-points, 126-point k-mesh for the optics, 264 bands, k·p interpolation between the k-points): 4.9 min on 4 vCPUs (Intel Xeon)."]}}